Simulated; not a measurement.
{"formula": "MoTeS", "space_group": "R3m", "property": "relaxed structure and formation energy", "method": {"name": "r²SCAN+rVV10", "program": "dft", "known_error": "On layered crystals in our tests, it missed measured formation enthalpies by 0.08 eV per atom and volumes by 1.9% on average. Its competing phases and elements may have used one too. Put on one zero, their energies agreed within 0.13 meV per atom in nine of ten, but about one magnetic run in fifty ended in another state."}, "notes": ["A learned potential took the relaxation's first steps, and DFT finished it. No distortion of lower symmetry was looked for, except any that an order of spins or orbitals brings, so the crystal may be unstable against one.", "The values with spin–orbit coupling rest on a further run, with no atom moved. All the others leave it out.", "The hull is built from a list of measured and predicted phases of these elements, in the same method. Most of those were relaxed by a learned potential and then loosely by DFT, which in a few left the potential's cell as it was.", "In our tests the cohesive energies of 22 transition metals missed by 0.4 eV per atom on average, and a compound carries its elements' errors in proportion.", "The formation energy is relative to bcc Mo, trigonal Te and orthorhombic S₈.", "Without spin–orbit coupling, a narrow gap in r²SCAN+rVV10 of a compound of Sb, Te, Hg or Tl can be too wide as well as too narrow."], "caution": "Some of these results are doubtful; see the notes after them.", "values": {"formation_energy_eV_per_atom": -0.593, "energy_above_hull_meV_per_atom": 56, "cohesive_energy_eV_per_atom": 4.45, "band_gap_eV": 0.6, "gap_is_direct": false, "least_direct_gap_eV": 1.5, "density_g_per_cm3": 6.65, "volume_Å3_per_atom": 21.28, "magnetic_order": "none", "formation_energy_with_spin_orbit_eV_per_atom": -0.587, "band_gap_with_spin_orbit_eV": 0.59, "least_direct_gap_with_spin_orbit_eV": 1.38, "dimensions_of_bonding": 2, "is_polar": true, "nearest_neighbours_Å": {"Mo–S": 2.43, "Mo–Te": 2.71}, "neighbours": {"Mo": "3 S at 2.43 Å, 3 Te at 2.71 Å and 6 Mo at 3.36 Å [MoS₃Te₃ trigonal prism]", "Te": "3 Mo at 2.71 Å", "S": "3 Mo at 2.43 Å"}, "lowest_mixture_of_other_formulas": [{"formula": "MoS2", "space_group": "P6_3/mmc", "share_of_atoms": 0.5, "formation_energy_eV_per_atom": -0.991, "structure_is_from": "the Materials Project"}, {"formula": "MoTe2", "space_group": "P6_3/mmc", "share_of_atoms": 0.5, "formation_energy_eV_per_atom": -0.306, "structure_is_from": "the Materials Project"}], "energy_above_that_mixture_meV_per_atom": 56}, "structure": {"cell": {"a": 3.355, "c": 19.643}, "sites": [["Mo", "3a", 0, 0, 0], ["Te", "3a", 0, 0, 0.4298], ["S", "3a", 0, 0, 0.2588]], "relaxed_in": "r²SCAN+rVV10", "before_relaxation": {"source": "a calculated one from the Open Quantum Materials Database", "space_group": "R3m", "cell": {"a": 3.369, "c": 20.026}, "sites": [["Mo", "3a", 0, 0, 0], ["Te", "3a", 0, 0, 0.4292], ["S", "3a", 0, 0, 0.2598]]}}, "notes_on_the_results": {"notes": ["With a gap as narrow as this crystal's, r²SCAN+rVV10 can put the wrong valley lowest, as it does in Ge.", "Through its 3 Te and 3 S, Mo shares edges with 6 Mo.", "The strongest bonds, judged by their lengths, form layers, and the shortest contact between those is Te–S at 3.73 Å.", "Another structure of this formula, one from the Materials Project in space group P3m1, lies 47 meV per atom above the crystal.", "No moments survive from a start with parallel spins.", "The band gap is indirect, from the zone-boundary point k = (0, 0, 1.5) to a point near k = (0.2, 0.2, 0). The least direct gap lies at a point near k = (0.33, 0.34, 0.5). Here k is in the reciprocal axes of the conventional cell."]}, "run_times": {"relaxation_and_ground_state": ["The learned potential PET-MAD, first guess at the structure, which DFT may not use (3 atoms): 19 s on 4 vCPUs (AMD EPYC).", "r²SCAN+rVV10 single point, 3 runs (3 atoms): from 7 s (196 k-points, spin-polarised) to 8 s (256 k-points) on 4 vCPUs (AMD EPYC), summing to 23 s.", "r²SCAN+rVV10 relaxation, 2 runs (3 atoms): 13 s (722 k-points, 2 steps) and 17 s (338 k-points, 8 steps) on 4 vCPUs (AMD EPYC).", "r²SCAN+rVV10 single point with band energies, 3 runs (3 atoms, 432 k-points): from 8 s (bands at 19 k-points) to 12 s (bands at 214 k-points) on 4 vCPUs (AMD EPYC), summing to 28 s.", "r²SCAN+rVV10+SOC single point with band energies (3 atoms, 256 k-points, bands at 12 k-points): 15 s on 4 vCPUs (AMD EPYC).", "Together these used 7.7 vCPU-minutes."]}}